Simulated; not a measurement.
{"material": "amorphous As₃₆Sb₁₁S₅₃", "family": "chalcogenide glasses", "design": {"Ge": 0, "As": 36, "Sb": 11, "Si": 0, "Ga": 0, "chalcogens": {"S": 100}}, "nominal_atomic_percent": {"As": 36, "Sb": 11, "S": 53.0}, "method": "One small cell of this glass, which a learned potential quenched from the melt. r²SCAN-D3 in the DFT code relaxed the atoms without spin, in a cell whose volume the potential had set, and HSE06 was run on the result. A gap lies between a cell's highest filled and lowest empty levels at Γ. The gap without tail states leaves about four orbitals per hundred atoms out of each band. The formation energy is from the elements' crystals, with no correction. The quench is many orders of magnitude faster than any real melt's, and the glass has no hydrogen or pores, so a deposited film may be denser or lighter. This composition may crystallise or unmix when it is really melted. In tests r²SCAN-D3 lowered the potential's resting cells by 20 to 75 meV/atom, so the potential's structures are approximate. No glass with Sb and without Ge was compared with measurements. In such selenides this potential has given Sb four Se at 2.72 Å, where measured Ge–Ga–Sb–Se glasses have three at 2.58 Å, so this network may be its artefact.", "check_against_measurements": "None of these values has been checked against measurements.", "atoms_in_the_cell": {"As": 29, "S": 43, "Sb": 9}, "shows_crystalline_order": false, "formation_energy_ev_per_atom": -0.084, "r2scan_gap_ev": 0.585, "r2scan_gap_without_tail_states_ev": 1.986, "hse06_gap_ev": 0.868, "hse06_gap_without_tail_states_ev": 2.497, "relaxation": {"converged": true, "steps": 25, "energy_change_ev": -1.799, "largest_force_left_ev_per_angstrom": 0.048}, "structure_from_the_learned_potential": {"cubic_cell_side_angstrom": 13.129, "positions_angstrom": {"As": [[0.289, 6.073, 6.873], [9.365, 6.412, 9.808], [9.564, 6.097, 3.302], [1.391, 12.553, 6.385], [9.237, 8.23, 6.442], [10.852, 0.396, 2.701], [1.177, 9.456, 2.775], [10.031, 6.936, 13.108], [7.33, 4.909, 3.317], [3.96, 9.681, 5.884], [0.06, 8.446, 12.484], [2.304, 3.89, 10.516], [11.933, 12.506, 8.968], [4.009, 11.251, 0.064], [11.114, 4.098, 8.49], [0.504, 11.139, 10.233], [10.272, 9.393, 8.442], [12.242, 8.483, 1.701], [1.506, 9.145, 6.307], [1.644, 12.059, 0.399], [1.679, 5.398, 0.508], [0.773, 1.047, 4.467], [10.564, 0.514, 12.374], [2.187, 1.268, 1.199], [8.223, 4.47, 7.039], [0.069, 1.536, 9.07], [7.632, 10.139, 6.507], [3.48, 9.452, 11.432], [8.836, 2.111, 5.022]], "S": [[8.367, 0.715, 12.829], [5.64, 8.763, 11.419], [1.957, 0.994, 7.911], [12.018, 2.386, 7.325], [10.964, 10.305, 1.544], [2.732, 8.321, 1.611], [10.369, 5.197, 1.402], [11.903, 6.684, 11.823], [8.19, 13.074, 5.004], [5.25, 12.346, 7.104], [10.348, 5.245, 6.657], [7.477, 5.854, 8.694], [4.89, 12.862, 11.946], [3.66, 10.669, 9.554], [10.765, 9.06, 5.022], [8.993, 11.218, 8.008], [5.704, 2.454, 6.3], [4.42, 2.922, 11.342], [7.007, 5.569, 5.484], [12.867, 12.565, 3.304], [13.017, 5.259, 8.955], [2.772, 0.96, 3.368], [12.045, 10.194, 11.573], [1.025, 3.604, 12.367], [1.969, 7.428, 7.642], [3.849, 4.902, 1.059], [6.271, 8.965, 7.876], [4.701, 7.809, 4.837], [11.547, 1.665, 0.961], [3.834, 10.888, 3.957], [7.781, 2.688, 3.086], [8.345, 7.835, 2.465], [12.367, 11.977, 6.832], [8.587, 5.735, 11.811], [9.0, 8.643, 10.16], [1.154, 12.924, 11.508], [1.568, 4.423, 6.004], [0.756, 4.674, 2.451], [10.958, 2.052, 4.211], [3.001, 6.015, 10.785], [7.746, 0.938, 9.071], [0.943, 7.841, 4.455], [10.542, 2.235, 10.898]], "Sb": [[8.065, 2.411, 11.017], [2.429, 5.576, 4.009], [5.743, 0.384, 4.979], [4.866, 9.024, 2.692], [5.001, 5.315, 12.038], [4.738, 1.624, 0.398], [5.376, 1.285, 8.439], [9.247, 10.003, 3.311], [6.142, 10.568, 9.752]]}}, "structure_relaxed_by_dft": {"cubic_cell_side_angstrom": 13.129, "positions_angstrom": {"As": [[0.257, 6.279, 6.958], [9.272, 6.497, 9.708], [9.383, 6.129, 3.253], [1.45, 12.641, 6.252], [9.162, 8.281, 6.181], [10.775, 0.599, 2.648], [1.065, 9.503, 2.607], [10.07, 6.908, 13.111], [7.044, 5.193, 3.479], [4.136, 9.804, 5.567], [13.107, 8.367, 12.371], [2.941, 4.166, 10.347], [12.069, 12.416, 8.989], [3.696, 10.898, 0.047], [11.195, 4.078, 8.502], [0.571, 11.084, 10.383], [10.215, 9.494, 8.142], [12.144, 8.479, 1.579], [1.776, 9.055, 6.311], [1.526, 12.006, 0.556], [1.974, 5.294, 0.217], [0.6, 1.159, 4.524], [10.675, 0.32, 12.436], [2.237, 1.202, 1.258], [8.183, 4.358, 7.142], [0.077, 1.49, 9.029], [7.498, 10.142, 6.285], [3.467, 9.306, 11.177], [8.766, 2.533, 4.867]], "S": [[8.456, 0.561, 12.993], [5.656, 8.696, 11.295], [1.96, 0.888, 7.93], [11.87, 2.229, 7.363], [10.963, 10.394, 1.405], [2.526, 8.163, 1.549], [9.998, 5.099, 1.321], [11.914, 6.5, 11.851], [8.239, 0.427, 5.267], [5.352, 12.481, 7.274], [10.329, 5.214, 6.747], [7.355, 5.619, 8.887], [4.892, 12.487, 12.19], [3.73, 10.724, 9.471], [10.656, 9.334, 4.813], [8.914, 11.28, 7.667], [5.414, 2.734, 6.829], [5.364, 2.528, 12.187], [6.968, 5.643, 5.694], [12.562, 12.625, 3.576], [0.11, 5.072, 8.852], [2.636, 0.981, 3.477], [11.959, 10.062, 11.42], [1.543, 3.478, 12.067], [2.405, 7.092, 7.223], [3.723, 4.542, 1.517], [6.249, 8.862, 7.682], [4.908, 7.974, 4.552], [11.695, 1.624, 0.896], [3.805, 10.96, 3.548], [7.234, 2.97, 3.201], [8.179, 7.892, 2.465], [12.53, 11.874, 6.892], [8.512, 5.983, 11.739], [8.942, 8.738, 9.893], [0.959, 12.904, 11.689], [0.62, 4.641, 5.444], [0.551, 4.98, 2.028], [10.794, 2.472, 3.912], [4.16, 5.693, 11.275], [7.666, 1.148, 9.308], [0.721, 8.11, 4.445], [10.706, 1.971, 10.919]], "Sb": [[8.233, 2.401, 11.351], [2.023, 5.829, 3.796], [5.737, 0.81, 5.329], [4.761, 9.12, 2.296], [5.692, 4.762, 0.059], [4.974, 0.951, 0.909], [5.252, 1.303, 8.864], [9.178, 10.083, 3.047], [6.226, 10.409, 9.606]]}}, "run_times": ["a learned potential's quench at 0.5 K/ps in LAMMPS, 4 melts to a run, 4 runs (400 atoms): 5,968 to 6,995 s each on 4 vCPUs (AMD EPYC).", "a learned potential's quench of 6 small cells in LAMMPS (81 atoms): 404 s on 4 vCPUs (AMD EPYC).", "r²SCAN-D3 relaxation, 6 runs (80 to 81 atoms): 146 to 470 s each on 16 vCPUs (Intel Xeon).", "r²SCAN-D3 single point, 6 runs (80 to 81 atoms): 9 to 24 s each on 16 vCPUs (Intel Xeon).", "HSE06 single point, 6 runs (80 to 81 atoms): 27 to 43 s each on 16 vCPUs (Intel Xeon)."]}